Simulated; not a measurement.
{"formula": "SrLu2S4", "space_group": "Pnma", "property": "relaxed structure and formation energy", "method": {"name": "r²SCAN", "program": "dft", "known_error": "On compounds other than oxides and halides in our tests, it missed measured formation enthalpies by 0.06 eV per atom and volumes by 1.6% on average. Its competing phases and elements may have used any of our builds. Put on one zero, their energies agreed within 0.13 meV per atom in nine of ten, but about one magnetic run in fifty ended in another state."}, "notes": ["A learned potential took the relaxation's first steps, and DFT finished it. No distortion of lower symmetry was looked for, except any that an order of spins or orbitals brings, so the crystal may be unstable against one.", "The hull is built from a list of measured and predicted phases of these elements, in the same method. Most of those were relaxed by a learned potential and then loosely by DFT, which in a few left the potential's cell as it was.", "A label such as Lu1 counts that element's sites, in the structure's order.", "The formation energy is relative to fcc Sr (ferromagnetic in r²SCAN, unlike the real metal; the moments lower that metal by about 8 meV per Sr atom), hcp Lu (ferromagnetic in r²SCAN, unlike the real metal; the moments lower that metal by about 25 meV per Lu atom) and orthorhombic S₈.", "The gap in r²SCAN is typically 20 to 30% too narrow, by our tests."], "values": {"formation_energy_eV_per_atom": -2.414, "energy_above_hull_meV_per_atom": 0, "cohesive_energy_eV_per_atom": 5.6, "band_gap_eV": 2.14, "gap_is_direct": true, "least_direct_gap_eV": 2.14, "density_g_per_cm3": 5.72, "volume_Å3_per_atom": 23.45, "magnetic_order": "none", "dimensions_of_bonding": 3, "is_polar": false, "nearest_neighbours_Å": {"Lu–S": 2.64, "Sr–S": 3.06}, "neighbours": {"Sr": "8 S at 3.06 to 3.27 Å", "Lu1 and Lu2": "6 S at 2.64 to 2.71 Å [LuS₆ octahedron, angles 84 to 103°]", "S1 and S3": "3 Lu at 2.65 to 2.70 Å and 2 Sr at 3.06 to 3.09 Å", "S2": "3 Lu at 2.71 Å and 2 Sr at 3.10 Å", "S4": "3 Lu (2 at 2.64 and 1 at 2.67 Å) and 2 Sr at 3.25 and 3.27 Å"}, "shortest_distances_of_other_pairs_Å": {"Sr–Lu": 3.82, "Sr–Sr": 3.91, "Lu–Lu": 3.91}, "lowest_mixture_of_other_formulas": [{"formula": "Lu2S3", "space_group": "Fddd", "share_of_atoms": 0.714, "formation_energy_eV_per_atom": -2.325, "structure_is_by_analogy": true}, {"formula": "SrS", "space_group": "Fm-3m", "share_of_atoms": 0.286, "formation_energy_eV_per_atom": -2.464, "structure_is_from": "the Materials Project"}], "energy_above_that_mixture_meV_per_atom": -49}, "measured": ["Measured: density 5.84 g/cm³ (CaFe2O4 type, X-ray density)."], "structure": {"cell": {"a": 11.923, "b": 3.907, "c": 14.097}, "sites": [["Sr", "4c", 0.2404, 0.25, 0.1637], ["Lu", "4c", 0.0625, 0.25, 0.3894], ["Lu", "4c", 0.0824, 0.25, 0.9006], ["S", "4c", 0.0877, 0.25, 0.5763], ["S", "4c", 0.2951, 0.25, 0.8323], ["S", "4c", 0.374, 0.25, 0.528], ["S", "4c", 0.4733, 0.25, 0.2842]], "relaxed_in": "r²SCAN", "before_relaxation": {"source": "a calculated one from the Materials Project", "space_group": "Pnma", "cell": {"a": 11.902, "b": 3.904, "c": 14.076}, "sites": [["Sr", "4c", 0.2401, 0.25, 0.1642], ["Lu", "4c", 0.0621, 0.25, 0.3894], ["Lu", "4c", 0.0824, 0.25, 0.9006], ["S", "4c", 0.0874, 0.25, 0.5762], ["S", "4c", 0.2953, 0.25, 0.8331], ["S", "4c", 0.3743, 0.25, 0.5277], ["S", "4c", 0.4733, 0.25, 0.2842]]}}, "notes_on_the_results": {"notes": ["Through its 8 S, Sr shares faces with 2 Sr and 2 Lu, edges with 5 Lu, and corners with 2 Sr and 8 Lu. Through its 6 S, Lu1 shares faces with 2 Sr, edges with 4 Lu, and corners with 6 Sr and 4 Lu (Lu–S–Lu 119 to 132°). Through its 6 S, Lu2 shares edges with 5 Sr and 4 Lu, and corners with 2 Sr and 4 Lu (Lu–S–Lu 119 to 132°).", "Learned potentials relaxed some other structures of this formula and put them higher, and DFT didn't calculate them. The nearest are in space groups I4_1/amd and Fd-3m, and are estimated to lie about 95 and 100 meV per atom higher.", "The relaxed crystal is itself among the listed phases, one from the Materials Project, and the Materials Project or the COD lists a sample in its space group.", "No moments survive from a start with parallel spins.", "The band gap is direct, at Γ."]}, "run_times": {"relaxation_and_ground_state": ["r²SCAN single point (28 atoms, 20 k-points, spin-polarised): 42 s on 4 vCPUs (AMD EPYC).", "r²SCAN single point (28 atoms, 56 k-points): 16 s on 16 vCPUs (AMD EPYC).", "r²SCAN relaxation (28 atoms, 20 k-points, 5 steps): 18 s on 16 vCPUs (AMD EPYC).", "r²SCAN single point with band energies (28 atoms, 20 k-points, bands at 64 k-points): 32 s on 16 vCPUs (AMD EPYC).", "r²SCAN single point with band energies (28 atoms, 20 k-points, bands at 5 k-points): 28 s on 4 vCPUs (AMD EPYC).", "Together these used 22 vCPU-minutes."]}}